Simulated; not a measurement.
{"formula": "ZnGeAs2", "space_group": "R3m", "property": "Bader charges", "method": {"name": "r²SCAN, with Bader's analysis of the density", "program": "our DFT code", "known_error": "In our tests on over 100 crystals, our DFT code's and VASP's mean charges of an element differed by 0.01 e in the median, and by about 0.3 e at most, in perchlorates, where our DFT code's match a calculation with all the electrons."}, "notes": ["Sites are numbered by element in the order of the structure's list, and are given only where an element's atoms differ by 0.05 e or more.", "A Bader charge is not an oxidation state: in a salt it's usually smaller, and in an alloy it also counts how the atoms share the space.", "Our own script averages the atoms' charges, and gives any maximum of the density on a bond between two like atoms of a non-metal or metalloid to those atoms.", "Electrons between the atoms, as in an electride, count as an atom's unless the density has a maximum there."], "values": {"mean_charges_e": {"Zn": 0.55, "Ge": 0.48, "As": -0.51}, "charges_of_unlike_sites_e": {"As1": -0.6, "As2": -0.42}, "mean_basin_volumes_Å3": {"Zn": 15.6, "Ge": 20.3, "As": 27.6}}, "structure": {"cell": {"a": 4.02, "c": 19.518}, "sites": [["Zn", "3a", 0, 0, 0], ["Ge", "3a", 0, 0, 0.4839], ["As", "3a", 0, 0, 0.362], ["As", "3a", 0, 0, 0.8699]], "relaxed_in": "r²SCAN", "starting_structure": "a calculated one from the Materials Project"}, "ground_state": {"method": "r²SCAN", "program": "our DFT code", "energy_above_hull_meV_per_atom": 72, "magnetic_order": "none"}, "notes_on_the_results": {"notes": ["The remaining notes are on the crystal's structure and ground state.", "The crystal lies 72 meV per atom above another structure of this formula, a measured one (COD 2310650) in space group I-42d."]}, "run_times": {"this_property": ["Our DFT code, r²SCAN single point with Bader charges (4 atoms, 2,704 k-points): 28 s on 4 vCPUs (AMD EPYC)."]}}